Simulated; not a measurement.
{"formula": "La2MgPd3Al4", "space_group": "P-4m2", "property": "relaxed structure and formation energy", "method": {"name": "r²SCAN", "program": "dft", "known_error": "On alloys and other crystals with few anions or none in our tests, it missed measured formation enthalpies by 0.05 eV per atom and volumes by 1.5% on average. Its competing phases and elements may have used any of our builds. Put on one zero, their energies agreed within 0.13 meV per atom in nine of ten, but about one magnetic run in fifty ended in another state."}, "notes": ["A learned potential took the relaxation's first steps, and DFT finished it. No distortion of lower symmetry was looked for, except any that an order of spins or orbitals brings, so the crystal may be unstable against one.", "The hull is built from a list of measured and predicted phases of these elements, in the same method. Most of those were relaxed by a learned potential and then loosely by DFT, which in a few left the potential's cell as it was.", "In our tests the cohesive energies of 22 transition metals missed by 0.4 eV per atom on average, and a compound carries its elements' errors in proportion.", "The states at the Fermi level are averaged over about 0.1 eV.", "A label such as Pd1 counts that element's sites, in the structure's order.", "Our list of phases has no other structure of this formula, so none was compared."], "values": {"formation_energy_eV_per_atom": -0.719, "energy_above_hull_meV_per_atom": 72, "cohesive_energy_eV_per_atom": 4.34, "band_gap_eV": 0.0, "states_at_fermi_level_per_eV_per_atom": 0.73, "unenhanced_sommerfeld_coefficient_mJ_per_K2_per_mol_of_atoms": 1.72, "density_g_per_cm3": 5.88, "volume_Å3_per_atom": 20.61, "magnetic_order": "none", "dimensions_of_bonding": 3, "is_polar": false, "nearest_neighbours_Å": {"Pd–Al": 2.52, "Mg–Al": 2.7, "La–Al": 3.31}, "neighbours": {"La": "8 Al (4 at 3.31 and 4 at 3.40 Å), 6 Pd (4 at 3.31 and 2 at 3.60 Å) and 2 Mg at 3.60 Å", "Mg": "4 Al at 2.70 Å, 4 Pd at 3.06 Å and 4 La at 3.60 Å [distorted cuboctahedron]", "Pd1": "4 Al at 2.70 Å, 4 Mg at 3.06 Å and 4 La at 3.60 Å [distorted cuboctahedron]", "Pd2": "5 Al (1 at 2.52 and 4 at 2.56 Å) and 4 La at 3.31 Å", "Al1 and Al2": "4 Pd at 2.56 Å, 4 Al at 3.06 Å and 4 La at 3.40 Å [distorted cuboctahedron]", "Al3": "3 Pd (1 at 2.52 and 2 at 2.70 Å), 2 Mg at 2.70 Å and 4 La at 3.31 Å"}, "lowest_mixture_of_other_formulas": [{"formula": "LaPd2Al3", "space_group": "P6/mmm", "share_of_atoms": 0.633, "formation_energy_eV_per_atom": -0.877, "structure_is_from": "the Materials Project"}, {"formula": "La2Mg3Pd2Al", "space_group": "Cm", "share_of_atoms": 0.267, "formation_energy_eV_per_atom": -0.599, "structure_is_from": "OQMD"}, {"formula": "La3Pd2Al7", "space_group": "R-3m", "share_of_atoms": 0.067, "formation_energy_eV_per_atom": -0.714, "structure_is_from": "Alexandria"}, {"formula": "LaPdAl", "space_group": "Pnma", "share_of_atoms": 0.033, "formation_energy_eV_per_atom": -0.838, "structure_is_by_analogy": true}], "energy_above_that_mixture_meV_per_atom": 72}, "structure": {"cell": {"a": 4.331, "c": 10.987}, "sites": [["La", "2g", 0, 0.5, 0.2613], ["Mg", "1a", 0, 0, 0], ["Pd", "1b", 0.5, 0.5, 0], ["Pd", "2g", 0, 0.5, 0.6238], ["Al", "1c", 0.5, 0.5, 0.5], ["Al", "1d", 0, 0, 0.5], ["Al", "2g", 0, 0.5, 0.8531]], "relaxed_in": "r²SCAN", "before_relaxation": {"source": "a calculated one from the Alexandria database", "space_group": "P-4m2", "cell": {"a": 4.323, "c": 11.11}, "sites": [["La", "2g", 0, 0.5, 0.2637], ["Mg", "1a", 0, 0, 0], ["Pd", "1b", 0.5, 0.5, 0], ["Pd", "2g", 0, 0.5, 0.6251], ["Al", "1c", 0.5, 0.5, 0.5], ["Al", "1d", 0, 0, 0.5], ["Al", "2g", 0, 0.5, 0.8528]]}}, "notes_on_the_results": {"notes": ["The formation energy is relative to double hcp La, hcp Mg, fcc Pd (ferromagnetic in r²SCAN, unlike the real metal; the moments lower that metal by about 10 meV per Pd atom) and fcc Al.", "No lower state came from starting with parallel or opposed spins."]}, "run_times": {"relaxation_and_ground_state": ["The learned potential PET-MAD, first guess at the structure, which DFT may not use (10 atoms): 10 s on 4 vCPUs (AMD EPYC).", "r²SCAN single point, 9 runs: from 6 s (10 atoms, 144 k-points, light settings) to 29 s (10 atoms, 144 k-points, spin-polarised, light settings) on 4 vCPUs (AMD EPYC), summing to 2.7 min.", "r²SCAN single point, 2 runs (20 atoms, 72 k-points, spin-polarised, light settings): 16 to 25 s each on 16 vCPUs.", "r²SCAN relaxation (10 atoms, 196 k-points, 4 steps): 12 s on 16 vCPUs (AMD EPYC).", "r²SCAN single point with band energies (10 atoms, 256 k-points, bands at 121 k-points): 17 s on 16 vCPUs (AMD EPYC).", "Together these used 30 vCPU-minutes."]}}